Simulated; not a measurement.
{"formula": "Rb8Co3O8", "space_group": "C2/m", "property": "Bader charges", "method": {"name": "r²SCAN+U (U = 2.3 eV on Co), with Bader's analysis of the density", "program": "our DFT code", "known_error": "In our tests on over 100 crystals, our DFT code's and VASP's mean charges of an element differed by 0.01 e in the median, and by about 0.3 e at most, in perchlorates, where our DFT code's match a calculation with all the electrons."}, "notes": ["Sites are numbered by element in the order of the structure's list, and are given only where an element's atoms differ by 0.05 e or more.", "A Bader charge is not an oxidation state: in a salt it's usually smaller, and in an alloy it also counts how the atoms share the space.", "Our own script averages the atoms' charges, and gives any maximum of the density on a bond between two like atoms of a non-metal or metalloid to those atoms.", "The remaining notes are on the crystal's structure and ground state.", "In our tests on oxides, the gap in r²SCAN with a U missed measured ones by 0.5 eV on average, and was about as often too wide as too narrow.", "r²SCAN+U can choose the wrong magnetic order, or give one to a crystal that really has none."], "caution": "The crystal's structure or ground state is in some doubt; see the notes after the results.", "structure": {"cell": {"a": 20.187, "b": 5.692, "c": 8.159, "beta": 107.56}, "sites": [["Rb", "4i", 0.1065, 0, 0.4496], ["Rb", "4i", 0.1708, 0, 0.963], ["Rb", "4i", 0.3037, 0, 0.7081], ["Rb", "4i", 0.472, 0, 0.2593], ["Co", "2a", 0, 0, 0], ["Co", "4i", 0.3124, 0, 0.3029], ["O", "4i", 0.0197, 0, 0.81], ["O", "4i", 0.2285, 0, 0.3292], ["O", "4i", 0.322, 0, 0.095], ["O", "4i", 0.388, 0, 0.4846]], "relaxed_in": "r²SCAN+U (U = 2.3 eV on Co)", "starting_structure": "a calculated one from the Alexandria database"}, "values": {"mean_charges_e": {"Rb": 0.83, "Co": 1.12, "O": -1.25}, "charges_of_unlike_sites_e": {"Co1": 0.8, "Co2": 1.28}, "mean_basin_volumes_Å3": {"Rb": 28.0, "Co": 19.7, "O": 19.6}}, "ground_state": {"method": "r²SCAN+U", "program": "our DFT code", "energy_above_hull_meV_per_atom": 6, "magnetic_order": "ferromagnetic", "kind_of_order_is_decided_in_this_method": false}, "notes_on_the_results": {"notes": ["The remaining notes are on the crystal's structure and ground state.", "The magnetic order is undecided, since the lowest states are too close to rank with confidence."]}, "run_times": {"this_property": ["Our DFT code, r²SCAN+U single point with Bader charges (19 atoms, 120 k-points, spin-polarised): 2.2 min on 16 vCPUs (Intel Xeon)."]}}